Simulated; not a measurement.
{"formula": "MnSO3", "space_group": "P2_1/c", "property": "magnetic ordering temperature, exchange couplings and magnons", "method": {"name": "r²SCAN+U (U = 1.7 eV on Mn) fit to collinear orders' energies, with a classical Monte Carlo", "program": "The DFT code and UppASD 6.0.2", "known_error": "On oxides and fluorides with a U it was mostly too low, and came within a quarter of the measured ordering temperature for 7 of 9 in our first test but only 1 of 11 in a second, where it gave 0.1 to 2 times the measured one, and it was far too high for a ferromagnetic iodide."}, "notes": ["The couplings are from the energies of collinear orders, with the relaxed crystal held. 22 runs were made, in cells of up to 80 atoms. The k-meshes have 12 to 24 points.", "The magnons are from linear spin-wave theory without anisotropy.", "The Curie–Weiss temperature is much rougher than an ordering temperature, and can have the wrong sign where couplings compete.", "A coupling's neighbours are the number of such pairs that an atom of its first site has, on average.", "With the same couplings, quantum spins S would have mean-field and Curie–Weiss temperatures (S + 1)/S times as large as these classical ones.", "With a U the couplings and magnons may still be too strong. Classical spins order too low, which can hide that in the temperature.", "An element's sites are numbered as they come in the structure.", "The remaining notes are on the crystal's structure and ground state.", "In our tests on oxides of divalent Mn or Ni, the gap in r²SCAN with a U was mostly too narrow, by up to 1.8 eV.", "r²SCAN+U can choose the wrong magnetic order, or give one to a crystal that really has none."], "structure": {"cell": {"a": 5.439, "b": 12.251, "c": 8.271, "beta": 100.74}, "sites": [["Mn", "4e", 0.1136, 0.2452, 0.1551], ["Mn", "4e", 0.3308, 0.5784, 0.1167], ["S", "4e", 0.0833, 0.5206, 0.7435], ["S", "4e", 0.4821, 0.6752, 0.5121], ["O", "4e", 0.0276, 0.5955, 0.2602], ["O", "4e", 0.0948, 0.079, 0.6578], ["O", "4e", 0.2683, 0.7396, -0.002], ["O", "4e", 0.2777, 0.2413, 0.9213], ["O", "4e", 0.3308, 0.5166, 0.8686], ["O", "4e", 0.4732, 0.1588, 0.1653]], "relaxed_in": "r²SCAN+U (U = 1.7 eV on Mn)", "starting_structure": "a measured one from the Crystallography Open Database"}, "values": {"neel_temperature_K": 14, "mean_field_temperature_K": 26, "curie_weiss_temperature_K": -44, "model_keeps_the_order": true, "magnon_bandwidth_meV": 3.5, "fastest_magnon_speed_km_per_s": 1.3, "slowest_magnon_speed_km_per_s": 0.48, "mean_spins_with_what_they_induce_μB": {"Mn1": 5.0, "Mn2": 5.0}, "chief_couplings": [{"pair": "Mn2–Mn2", "distance_Å": 3.48, "neighbours": 1, "spins": "parallel", "J_meV": 0.28}, {"pair": "Mn2–Mn2", "distance_Å": 4.22, "neighbours": 1, "spins": "opposed", "J_meV": -1.88}, {"pair": "Mn2–Mn2", "distance_Å": 5.44, "neighbours": 2, "spins": "opposed", "J_meV": -0.62}, {"pair": "Mn2–Mn2", "distance_Å": 5.9, "neighbours": 2, "spins": "opposed", "J_meV": -0.18}, {"pair": "Mn1–Mn2", "distance_Å": 3.68, "neighbours": 1, "spins": "parallel", "J_meV": -0.42}, {"pair": "Mn1–Mn2", "distance_Å": 3.84, "neighbours": 1, "spins": "parallel", "J_meV": -1.0}, {"pair": "Mn1–Mn2", "distance_Å": 3.91, "neighbours": 1, "spins": "opposed", "J_meV": -1.74}, {"pair": "Mn1–Mn2", "distance_Å": 4.28, "neighbours": 1, "spins": "opposed", "J_meV": -1.66}, {"pair": "Mn1–Mn2", "distance_Å": 4.62, "neighbours": 1, "spins": "opposed", "J_meV": -1.37}, {"pair": "Mn1–Mn2", "distance_Å": 5.48, "neighbours": 1, "spins": "parallel", "J_meV": -0.16}, {"pair": "Mn1–Mn2", "distance_Å": 5.86, "neighbours": 1, "spins": "parallel", "J_meV": -0.18}, {"pair": "Mn1–Mn1", "distance_Å": 4.14, "neighbours": 2, "spins": "opposed", "J_meV": -1.85}, {"pair": "Mn1–Mn1", "distance_Å": 5.44, "neighbours": 2, "spins": "opposed", "J_meV": -0.65}, {"pair": "Mn1–Mn1", "distance_Å": 6.19, "neighbours": 2, "spins": "parallel", "J_meV": -0.14}, {"pair": "Mn1–Mn1", "distance_Å": 6.5, "neighbours": 2, "spins": "parallel", "J_meV": -0.56}]}, "ground_state": {"method": "r²SCAN+U", "program": "dft", "energy_above_hull_meV_per_atom": 93, "magnetic_order": "antiferromagnetic"}, "notes_on_the_results": {"notes": ["They are fitted to E = −Σ J e·e over pairs of unit vectors, so a positive J favours parallel spins. There are 16 couplings, out to 6.5 Å, which take in those of longer bonds. Of the couplings, 1 is too small to tell from none, and taken as none. The fit misses the energies by 0.04 meV per spin, where those energies span 9.1 meV per spin.", "All of one atom's couplings add up to: Mn1 +6.60, Mn2 +6.78 meV. In such a sum each counts as positive where it favours this order. In the model, parallel spins lie 9.0 meV per spin above this order, with the structure held.", "In the model this order is stable against every small turn, so no spiral, canting or other order lies lower."]}, "run_times": {"this_property": ["r²SCAN+U single point, 22 runs (spin-polarised): from 13 s (40 atoms, 24 k-points) to 44 s (80 atoms, 12 k-points) on 16 vCPUs (AMD EPYC), summing to 8.3 min.", "UppASD, classical Heisenberg Monte Carlo temperature scan with the model's ground state and spin waves (16 spins and 112 couplings per cell, supercells of some thousands of spins): 38 s on 16 vCPUs (AMD EPYC).", "Together these used 2.4 vCPU-hours."]}}